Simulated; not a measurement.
{"formula": "AgZn2GaO4", "space_group": "I-42m", "property": "point defect", "of": {"defect": "F on O's site"}, "method": {"name": "r²SCAN supercell at one k-point, searched from several starting structures in PBEsol, corrected for its size, and set against HSE06's band edges", "program": "VASP 6.6.1, with our DFT code for the band edges and the permittivity, and pydefect 0.10.1 for the correction"}, "notes": ["Charges from +1 to −1 were calculated, in a supercell of 64 atoms whose images lie 9.7 Å apart. There, at one mean-value k-point, away from Γ, VASP relaxed eleven defect structures with PBEsol, and then, with r²SCAN, the best at each charge that the defect held. A relaxation stops, often at its first step in the second functional, once it is predicted to gain under 4 meV more in the first or 8 meV in the second, and that gain is counted. One that runs out of steps may have up to 50 meV left. The size correction (after Kumagai and Oba) uses a static permittivity of 9.4 to 10.9 by axis.", "Only the nearest neighbours are listed, so longer bonds may be left out.", "The remaining notes are on the crystal's structure and ground state.", "r²SCAN puts Cu's and Ag's filled d levels too high, so such a compound's gap is typically 0.8 to 1.5 eV too narrow, and can close."], "caution": "Some of these results are doubtful; see the notes after them.", "structure": {"cell": {"a": 4.84, "c": 8.588}, "sites": [["Ag", "2a", 0, 0, 0], ["Zn", "4d", 0, 0.5, 0.25], ["Ga", "2b", 0, 0, 0.5], ["O", "8i", 0.2091, 0.2091, 0.3637]], "relaxed_in": "r²SCAN", "starting_structure": "a calculated one from the Alexandria database"}, "values": {"host_band_gap_eV": 1.65, "stable_charges": [1, 0], "transition_levels": [{"charges": "+1/0", "above_valence_band_eV": 1.62, "below_conduction_band_eV": 0.03, "kind": "shallow donor"}], "formation_energy_with_fermi_level_at_valence_band_top_eV": {"+1": -0.34, "0": 1.28}, "formation_energy_with_fermi_level_in_mid_gap_eV": 0.48, "growth_for_these_energies": {"chemical_potentials_from_elements_at_0_K_eV": {"F": -2.54, "O": -0.57}, "in_equilibrium_with": ["the phases into which the crystal would decompose, in its place", "elemental Ag", "solid ZnO from the Materials Project", "solid AgGaO₂ from the Materials Project", "solid Ag₂F from the Materials Project", "solid ZnGa₂O₄ from the Materials Project"]}}, "ground_state": {"method": "r²SCAN", "program": "our DFT code", "energy_above_hull_meV_per_atom": 79, "magnetic_order": "none"}, "notes_on_the_results": {"notes": ["Aligned by the mean electrostatic potential, HSE06's valence-band top lies 0.85 eV below r²SCAN's, and its conduction-band bottom 0.36 eV above r²SCAN's, whose gap is 0.44 eV with the supercell's settings. Unless it is said below, a deep level stays put while those edges move, so its depth changes by that edge's shift.", "The level (+1/0) is shallow: no deeper state of its electron was found by a search that began in PBEsol, and a hydrogen-like model with a calculated band mass of 0.19 free-electron masses binds it by roughly 0.027 eV.", "At a charge of +1, it has 1 Ga at 1.93 Å, 2 Zn at 2.25 Å and 1 Ag at 2.55 Å, where O had 1 Ga at 1.85 Å, 2 Zn at 1.99 Å and 1 Ag at 2.31 Å.", "By these energies the crystal can't form from O₂ at 1000 K and 1 bar (−1.10 eV for O), so, of the growths that its competing phases allow, the one that needs the least of that gas is taken, whether or not it is the best. These energies put the crystal 79 meV per atom above its competing phases of other formulas, so it is taken as level with them, which narrows the chemical potentials' range or fixes them.", "At a charge of −1 the extra electrons spread widely from each of the search's usual starting structures that settled in PBEsol, whose conduction band lies too low. So four distorted starting structures were relaxed again at a k-point where that band lies 1.03 eV higher. The lowest structure that kept those electrons localised was relaxed in r²SCAN at the usual k-point, and kept them there too.", "With the Fermi level at the valence-band top, the formation energy is 4.47 eV at a charge of −1. By these runs that charge is never stable, and in a larger cell the defect may not keep it.", "With the Fermi level less than 0.34 eV above the valence-band top its energy is below zero, so it would form until it had pushed the Fermi level back. No growth is in equilibrium with so unstable a crystal. Its own atoms' chemical potentials are on average 0.08 eV higher than those that are used, and one element's may be many times that, which would shift the formation energies, but not the levels."], "on_the_method": {"known_error": "Twenty donors' levels were 0.15 eV from measured ones on average, but the seven deeper than 0.1 eV were 0.4 off and the worst 1.4; formation energies were 0.5 eV off for Schottky and Frenkel pairs, nearly all in halides, and a like calculation of neutral oxygen vacancies was 0.8 eV off."}}, "run_times": {"this_property": ["Our DFT code, r²SCAN single point (8 atoms, 5×5×5 k-mesh): 4 s on 4 vCPUs (AMD EPYC 9R45).", "Our DFT code, HSE06 single point (8 atoms, 6×6×6 k-mesh): 22 s on 16 vCPUs (AMD EPYC).", "Our DFT code, r²SCAN single point with band energies (8 atoms, 6×6×6 k-mesh, bands at 4 k-points): 7 s on 4 vCPUs (AMD EPYC).", "Our DFT code, r²SCAN DFPT Γ-point phonons, permittivity and Born charges with their ground state (8 atoms, 432 k-points, 12×12×12 k-mesh for the density and further k-points of its own for the field's response): 2.1 min on 16 vCPUs (AMD EPYC).", "pydefect, finite-size charge corrections, 11 runs: 2 s each on 4 vCPUs, summing to 22 s.", "Its runs, timed or not, include those on the perfect crystal, and any on an element, but not those behind its hull of competing phases."]}}